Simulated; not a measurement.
{"formula": "RhZn2", "space_group": "Cmcm", "property": "optical response and colour of a metal", "method": {"name": "r²SCAN", "program": "dft", "known_error": "In our tests on 21 metals, its reflectance near 633 nm missed the measured one by 4 percentage points in the median, but by 19 to 28 in copper, TiN and AuAl₂, and in an earlier test by 38 in VN."}, "notes": ["The spectrum is that of independent particles, without local fields or spin–orbit coupling. The free electrons' damping isn't calculated, but taken as 0.1 eV. The transitions between bands are smeared by 0.1 eV, and their lifetimes, which would smooth peaks and dips, are left out.", "A reflectance is a flat surface's at normal incidence, and the colour is that of its mirror reflection in daylight. They and ε are means over polarisations. The film is free-standing and has that mean ε, and the sunlight is AM1.5G. The sphere is far smaller than the wavelength, and a value for a range is a mean over photon energy.", "The lowest plasmon is taken as the first energy at which ε₁ rises through zero with an ε₂ under 2, or under 5 if that zero is sharp. The strongest peak of energy loss can lie far higher. Over 8 eV ε₁ often grazes zero, so the plasmon can be many eV wide, and another zero could have counted. Its energy hasn't been tested against measurement."], "structure": {"cell": {"a": 3.001, "b": 12.97, "c": 4.143}, "sites": [["Rh", "4c", 0, 0.1016, 0.25], ["Zn", "4c", 0, 0.4354, 0.25], ["Zn", "4c", 0, 0.767, 0.25]], "relaxed_in": "r²SCAN", "starting_structure": "a calculated one from the Alexandria database"}, "values": {"unscreened_plasma_energy_of_free_electrons_eV": 5.2, "least_unscreened_plasma_energy_over_polarisations_eV": 4.18, "polarisation_of_plasmon_and_onset": "along c", "lowest_plasmon_eV": 14.97, "interband_onset_eV": null, "reflectance_percent": {"450 nm": 51, "550 nm": 54, "633 nm": 57, "650 nm": 58}, "permittivity_at_633_nm": {"ε1": -3.6, "ε2": 19}, "interband_ε2": {"0.5 eV": 25, "0.75 eV": 23, "1 eV": 27, "1.25 eV": 26, "1.5 eV": 28, "2 eV": 18, "3 eV": 11, "5 eV": 9.2}, "plasmonic_quality_−ε1/ε2_at_633_nm": 0.19, "colour_CIELAB": {"L*": 79, "a*": 2, "b*": 3, "C*": 4}, "sunlight_absorbed_by_an_opaque_piece_percent": 42, "daylight_through_a_10_nm_film_percent": 27, "width_of_hyperbolic_range_eV": 0.0, "absorption_of_a_small_sphere_in_water_um2_per_um3": {"400 to 700 nm": 18, "700 to 1350 nm": 4.6}, "mean_interband_ε2_from_800_to_2500_nm": 26}, "ground_state": {"method": "r²SCAN", "program": "dft", "energy_above_hull_meV_per_atom": 0, "magnetic_order": "none"}, "notes_on_the_results": {"notes": ["The free electrons' plasma energy is 5.20 eV (4.2 along a, 4.4 along b and 6.6 along c). The plasmon is given for light polarised along c, where the crystal conducts best. That polarisation's ε₁ first rises through zero at 4.82 eV, but with an ε₂ of 7.1 that is too damped to count as a plasmon. The lowest zero that is sharp, or has little loss, is the plasmon at 14.97 eV.", "Up to 8 eV, the mean ε₂ of the transitions between bands has local peaks of 29 at 1.4 eV and 11 at 4.3 eV. For light polarised along c, the ε₂ of the transitions between bands is already over 1 at 0.3 eV, the lowest energy that is looked at, so no onset is given. A clear window, in which it stays under 1 just above the plasmon, is looked for only where the plasmon lies under 5 eV.", "At 633 nm, by axis, ε is 3.1 + 17i along a, −5.8 + 24i along b and −8.1 + 15i along c. Depending on the polarisation, it reflects 48% along a, 61% along b and 62% along c, a contrast of 14 points.", "The absorption of a small sphere of it in water has no strong, clear peak between 0.5 and 5 eV, but rises to 54 μm² per μm³ by 5 eV. The sphere's plasmon needs ε₁ near −3.5 and a small ε₂.", "From 0.78 eV to 5.06 eV, ε₁ is negative for one polarisation and positive for another, and that is the widest of several such stretches. But to count as hyperbolic it has to be larger in size than ε₂ in both, and no such range is 0.05 eV wide. Within that stretch it comes nearest at 1.08 eV, where ε is 12 + 18i along a, −2.6 + 35i along b and −18 + 31i along c."]}, "run_times": {"this_property": ["r²SCAN single point with independent-particle optics (6 atoms, 864 k-points, 36 empty bands): 12 min on 4 vCPUs (AMD EPYC)."]}}